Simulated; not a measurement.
{"subject": "A step of wet etching: the Si–Si bond of SiH(OSiH₃)(SiH₃)–SiH₃, attacked in water by HF with H₃O⁺, with 3 further water molecules", "context": "The cluster is a free molecule that stands for one site of silicon's native oxide, with no lattice to hold it. The etchant is met in acidified HF. Clusters and etchants are crossed systematically, so this needn't be a workable etch, and one step's rate isn't a film's etch rate.", "cluster_smiles": "[SiH3]O[SiH:1]([SiH3])[SiH3:2]", "etchant_smiles": "[FH:3].[OH3+]", "numbered_atoms": "1 is the centre, 2 leaves it, and 3 or an atom like it attacks. Protons on N, O, S and halogens are free to move, so the names are of the starting forms.", "total_charge": 1, "method": {"search": "A learned potential (OrbMol-v2), with a correction for the solvent that we fitted to DFT, searched at random for the complexes, intermediates and saddles, with protons passing directly or by way of the other molecules. It kept only paths on which the named etchant breaks the named bond, though a water may bind the centre too, and which leave the cluster's other bonds whole. So an attack by another of the molecules, on another bond or on a capping group may be faster. Most of that search ran on a quicker network that we taught to copy the potential, which then refined the lowest. All structures are closed shells, so no path by way of radicals, or of the solid's own electrons and holes, was searched.", "structures_and_vibrations": "B3LYP-D4 in PySCF, in a C-PCM continuum of water with SMD's radii (but at least 2 Å for metals), then converged the lowest candidates, followed each saddle downhill to both its ends by relaxations in short steps, and gave the vibrations, by differences of its forces. Its basis is def2-SVP on H to F, and def2-TZVP on heavier atoms without the main groups' f functions, with diffuse functions on N, chalcogens and halogens. Every structure, vibration and energy here is from DFT or beyond. ", "energies": "Final energies are single points by PySCF, in the def2-TZVPD basis with density fitting, in SMD's continuum of water at 25 °C, with SMD18's radii for Br and I and at least 2 Å for each metal. Elements past Kr have def2's scalar-relativistic core potentials, and there is no other relativity, no spin–orbit coupling and no counterpoise correction. The second continuum is C-PCM, with 1.2 times the van der Waals radii (1.32 Å for H, and at least 2.4 Å for metals) and no surface tensions. The values in a vacuum are on the same structures. There most ions with two or more negative charges don't bind their last electrons, which only the basis holds in. CCSD(T) is a composite estimate of its basis limit in a vacuum, with ωB97M-V's solvation energy added: Hartree–Fock in quadruple zeta, MP2's correlation extrapolated from triple and quadruple zeta (both by PySCF), and Psi4's DLPNO-CCSD(T) less its local MP2 in triple zeta, with its normal cut-offs, but for a tight one on pairs and looser ones on triples. The bases are jun-cc-pV(n+d)Z for H, B to F and Al to Cl, cc-pwCVnZ for the d block, and aug-cc-pwCVnZ less its highest diffuse shell for the heavier p block, with core potentials from Cu on. The d block's outer cores and the heavier p block's d shells are correlated, and other cores are frozen. On 14 small reactions of ours, the local approximation was 0.014 eV (0.6% of their mean size) from canonical CCSD(T) on average, and at most 0.04 eV (3%), and bound every complex a little too weakly.", "charges_and_bond_orders": "Charges, Wiberg's bond orders (both in intrinsic atomic orbitals) and frontier levels are ωB97M-V's in SMD. Atoms are numbered by their lines in that point's own structure, and angles are in degrees.", "free_energies": "A free energy adds to each method's energy the zero-point and thermal terms of a rigid rotor and harmonic oscillator, with Grimme's free-rotor entropy for soft modes, at 1 mol/L. Each state is the lowest arrangement that was found for it, with no symmetry number or entropy of conformers, so values are for one bond. Changes of conformer and of hydrogen bonds, the moves of protons away from an intermediate's centre or within the reactants' and products' complexes, and a metal's uptake of water are all taken to be fast.", "barriers_and_rates": "The barrier is the largest rise in free energy along the path, from the separate reactants, their complex, or any intermediate that is reached before that rise's top. B3LYP-D4, with estimated thermal terms, judges which minima off the path are so reached. But where such a minimum seemed deep enough to raise the barrier, and its way in lay within about 30 kJ/mol of that top, ωB97M-V at 25 °C settles it for all methods. Every method's barrier is along the path that is lowest by ωB97M-V, which needn't be its own lowest. Rates are Eyring's, with no tunnelling or recrossing. The continuum is that of pure water at 25 °C at every temperature, which is a rough stand-in for a hot or concentrated bath, and its own entropy is counted in the energy. Bringing molecules together costs a gas's entropy here, so a barrier from the separate reactants probably grows too fast with temperature, by roughly 15 kJ/mol in 100 K, and these rates give no reliable activation energy."}, "known_errors": "These calculations missed their check against measurements, in every method. On 31 measured rates of molecules in water, ωB97M-V's barriers are 13 kJ/mol (17%) off on average, which is over a hundredfold in rate. It orders 49 of 53 clearly different pairs of molecules' rates rightly, but its differences are about as far off as the measured ones are large. Against 19 etch rates of Si, Ge and their compounds, each taken as one site's barrier, it's 27 kJ/mol (30%) off, and orders only 16 of 21 clear pairs rightly, so it doesn't predict selectivities. Its 22 activation energies are 30 kJ/mol (51%) too low on average. No molecule tested an oxidation, fluoride's attack on Si, or any bond of Si or Ge but Si–O, and nothing tested HfO₂, ZrO₂, a low-k film or any III–V compound but AlN. For Si–Si and Si–H bonds, ωB97M-V's barriers are 4 kJ/mol (5%) off on average against five etch rates of silicon, in baths with no oxidant. In our own tests, three new searches in place of the one, with an earlier and less thorough way of following them up, moved 102 barriers by 4 kJ/mol (6%) on average, 13 of them by over 10, and by at most 26. Converging and vibrating the structures again in a triple-zeta basis on every atom moved 21 smaller cases' barriers by 1.2 kJ/mol (1.4%) on average, and by at most 4. The forces leave out the grid's response. Adding it, on a finer grid, moved 34 structures' free energies by 0.3 kJ/mol on average (0.4% of a typical barrier), and by at most 3.", "separate_reactants": {"about": "The zero of every level is the cluster alone at 1 mol/L, and the etchant together with its waters at 1 mol/L, each in the continuum. That leaves out the coming together of HF and H₃O⁺ from a dilute bath, whose free energy is +21 kJ/mol by ωB97M-V at 1 mol/L, from three waters round each.", "cluster": {"centre": "Si3", "centre's_charge": 0.69, "centre's_neighbours": [{"atoms": "Si3–Si5", "group": "SiH₃, which leaves", "length_ang": 2.353, "bond_order": 0.96, "charge": 0.36}, {"atoms": "Si3–O2", "group": "O(Si)", "length_ang": 1.66, "bond_order": 0.72, "charge": -1.01, "hydrogen_bonds_accepted": 0, "angle_from_the_leaving_atom": 110}, {"atoms": "Si3–Si4", "group": "SiH₃", "length_ang": 2.354, "bond_order": 0.96, "charge": 0.35, "angle_from_the_leaving_atom": 111}, {"atoms": "Si3–H9", "group": "H", "length_ang": 1.487, "bond_order": 0.92, "charge": -0.14, "angle_from_the_leaving_atom": 110}], "highest_filled_eV": -9.36, "lowest_empty_eV": 0.817}, "etchant_with_its_waters": {"molecules": "HF + H₃O⁺ + 3 H₂O", "highest_filled_eV": -12.274, "imaginary_modes_counted_as_real_per_cm": ["30i"]}}, "mechanism": "direct: no adduct of the new group was found to lie on the path", "lowest_path_found": [{"point": "the reactants' complex", "molecules": "Si₄H₁₀O + HF + H₃O⁺ + 3 H₂O", "free_energy_at_25_C_kJ_per_mol": {"ωB97M-V": 32.0, "PBE0-D3(BJ)": 29.2, "r²SCAN-D4": 35.4, "LC-ωPBE-D3(BJ)": 31.6, "ωB97M-V in C-PCM": 38.6}, "energy_without_thermal_terms_by_ωB97M-V_kJ_per_mol": -30.9, "centre": "Si3", "centre's_charge": 0.64, "centre's_neighbours": [{"atoms": "Si3–Si5", "group": "SiH₃, which leaves", "length_ang": 2.351, "bond_order": 0.98, "charge": 0.38}, {"atoms": "Si3–O2", "group": "O(Si)", "length_ang": 1.692, "bond_order": 0.68, "charge": -0.98, "hydrogen_bonds_accepted": 1, "angle_from_the_leaving_atom": 109}, {"atoms": "Si3–Si4", "group": "SiH₃", "length_ang": 2.35, "bond_order": 0.97, "charge": 0.38, "angle_from_the_leaving_atom": 113}, {"atoms": "Si3–H14", "group": "H", "length_ang": 1.489, "bond_order": 0.92, "charge": -0.13, "angle_from_the_leaving_atom": 110}], "imaginary_modes_counted_as_real_per_cm": ["30i"]}, {"point": "saddle 1", "what": "Between the two ends of its descents, Si3–F6 forms, Si3–Si5 breaks, H23 moves from O7 to O10, H26 moves from F6 to O8, H28 moves from O8 to O9 and H29 moves from O10 to Si5.", "unstable_mode_per_cm": "113i", "that_mode_mostly_changes": ["Si5–H29", "Si3–Si5"], "free_energy_at_25_C_kJ_per_mol": {"ωB97M-V": 126.7, "PBE0-D3(BJ)": 129.8, "r²SCAN-D4": 127.7, "LC-ωPBE-D3(BJ)": 140.7, "ωB97M-V in C-PCM": 158.1}, "energy_without_thermal_terms_by_ωB97M-V_kJ_per_mol": 49.5, "centre": "Si3", "centre's_charge": 1.07, "centre's_neighbours": [{"atoms": "Si3–Si5", "group": "SiH₃, which leaves", "length_ang": 2.889, "bond_order": 0.41, "charge": -0.12}, {"atoms": "Si3–O2", "group": "O(Si)", "length_ang": 1.677, "bond_order": 0.68, "charge": -0.99, "hydrogen_bonds_accepted": 1, "angle_from_the_leaving_atom": 92}, {"atoms": "Si3–Si4", "group": "SiH₃", "length_ang": 2.335, "bond_order": 0.96, "charge": 0.34, "angle_from_the_leaving_atom": 85}, {"atoms": "Si3–F6", "group": "F", "length_ang": 1.709, "bond_order": 0.47, "charge": -0.61, "hydrogen_bonds_accepted": 1, "angle_from_the_leaving_atom": 168}, {"atoms": "Si3–H14", "group": "H", "length_ang": 1.479, "bond_order": 0.87, "charge": -0.16, "angle_from_the_leaving_atom": 72}], "other_changing_bonds": [{"atoms": "Si5–H29", "length_ang": 2.371, "bond_order": 0.1}, {"atoms": "O7–H23", "length_ang": 1.489, "bond_order": 0.21}, {"atoms": "O8–H28", "length_ang": 1.395, "bond_order": 0.27}, {"atoms": "O9–H28", "length_ang": 1.08, "bond_order": 0.56}, {"atoms": "O10–H23", "length_ang": 1.047, "bond_order": 0.61}]}, {"point": "the products' complex", "molecules": "Si₃H₇OF + SiH₄ + H₃O⁺ + 3 H₂O", "free_energy_at_25_C_kJ_per_mol": {"ωB97M-V": -86.6, "PBE0-D3(BJ)": -58.3, "r²SCAN-D4": -68.6, "LC-ωPBE-D3(BJ)": -69.9, "ωB97M-V in C-PCM": -85.6}, "energy_without_thermal_terms_by_ωB97M-V_kJ_per_mol": -141.7, "centre": "Si3", "centre's_charge": 1.25, "centre's_neighbours": [{"atoms": "Si3–Si5", "group": "SiH₄, which leaves", "length_ang": 4.305, "bond_order": 0, "charge": 0.56}, {"atoms": "Si3–O2", "group": "O(Si)", "length_ang": 1.643, "bond_order": 0.75, "charge": -1.0, "hydrogen_bonds_accepted": 1}, {"atoms": "Si3–Si4", "group": "SiH₃", "length_ang": 2.345, "bond_order": 0.95, "charge": 0.36}, {"atoms": "Si3–F6", "group": "F", "length_ang": 1.64, "bond_order": 0.59, "charge": -0.57, "hydrogen_bonds_accepted": 1}, {"atoms": "Si3–H14", "group": "H", "length_ang": 1.479, "bond_order": 0.89, "charge": -0.17}]}], "barrier": {"at_25_C_kJ_per_mol": {"ωB97M-V": 126.7, "PBE0-D3(BJ)": 129.8, "r²SCAN-D4": 127.7, "LC-ωPBE-D3(BJ)": 140.7, "ωB97M-V in C-PCM": 158.1}, "range_over_the_methods_kJ_per_mol": 31.4, "that_range_as_percent_of_ωB97M-V's_barrier": 25, "by_ωB97M-V_it_runs": "from the separate reactants to saddle 1", "its_parts_by_ωB97M-V_kJ_per_mol": {"energy_in_a_vacuum": 124.0, "the_continuum": -74.5, "zero_point_energy": 16.9, "thermal_enthalpy": -2.9, "minus_T_times_entropy": 63.2}, "the_same_rise_by_the_structures'_B3LYP-D4_kJ_per_mol": 148.2}, "rates": [{"celsius": 25, "barrier_by_ωB97M-V_kJ_per_mol": 126.7, "log10_of_the_rate_per_second_with_1_mol_per_L_of_etchant_with_its_parts_together": {"ωB97M-V": -9.4, "PBE0-D3(BJ)": -9.9, "r²SCAN-D4": -9.6, "LC-ωPBE-D3(BJ)": -11.9, "ωB97M-V in C-PCM": -14.9}}, {"celsius": 80, "barrier_by_ωB97M-V_kJ_per_mol": 137.9, "log10_of_the_rate_per_second_with_1_mol_per_L_of_etchant_with_its_parts_together": {"ωB97M-V": -7.5, "PBE0-D3(BJ)": -8.0, "r²SCAN-D4": -7.7, "LC-ωPBE-D3(BJ)": -9.6, "ωB97M-V in C-PCM": -12.2}}], "net_reaction": {"about": "That bond's reaction with the neutral reagent, between separate molecules in the continuum with no explicit water, each at 1 mol/L but for water, which is pure. Against eight measured equilibria, ωB97M-V's net reactions are 28 kJ/mol (109%) too favourable for the four in which HF replaces a borate's OH, and 6 (47%) off on average for the rest. Against the NBS tables (Wagman et al., J. Phys. Chem. Ref. Data 11, Suppl. 2, 1982), ωB97M-V in SMD hydrates a lone HF 14 kJ/mol (43%) too weakly, and a water 4 kJ/mol (16%) too strongly, which by itself makes the side with HF too high.", "smiles": "F + [SiH3]O[SiH]([SiH3])[SiH3] >> F[SiH]([SiH3])O[SiH3] + [SiH4]", "free_energy_at_25_C_kJ_per_mol": {"ωB97M-V": -142.1, "PBE0-D3(BJ)": -117.6, "r²SCAN-D4": -135.6, "LC-ωPBE-D3(BJ)": -125.6, "CCSD(T)": -136.1, "ωB97M-V in C-PCM": -143.5}, "energy_without_thermal_terms_by_ωB97M-V_kJ_per_mol": -136.5}, "other_saddles_or_held_points": {"about": "These are the structures' own B3LYP-D4 energies, with no thermal terms, above the reactants' complex. None is on the paths above.", "list": [{"between": ["the reactants' complex", "an adduct"], "is_a_saddle": true, "energy_kJ_per_mol": 34.4, "changing_bonds_ang": ["O–Si 1.91", "O–H 1.27", "Si–F 1.89", "F–H 1.44", "O–H 1.16", "O–H 1.02", "O–H 1.03", "O–H 1.56"]}, {"between": ["the reactants' complex", "a side reaction's product"], "is_a_saddle": true, "energy_kJ_per_mol": 35.5, "changing_bonds_ang": ["O–Si 1.87", "O–H 1.32", "Si–F 1.94", "F–H 1.43", "O–H 1.12", "O–H 1.07", "O–H 1.03", "O–H 1.42"]}, {"between": ["the reactants' complex", "an adduct"], "is_a_saddle": true, "energy_kJ_per_mol": 60.1, "changing_bonds_ang": ["O–Si 1.88", "O–H 1.11", "Si–O 2.17", "O–H 1.33"]}, {"between": ["the products' complex", "an adduct"], "is_a_saddle": true, "energy_kJ_per_mol": 97.6, "changing_bonds_ang": ["Si–Si 2.90", "Si–H 2.30", "O–H 1.02"]}, {"between": ["an intermediate with the bond broken and a new group on the centre", "an adduct"], "is_a_saddle": true, "energy_kJ_per_mol": 113.1, "changing_bonds_ang": ["Si–Si 2.84"]}, {"between": ["the reactants' complex", "an intermediate with the bond broken and a new group on the centre"], "is_a_saddle": true, "energy_kJ_per_mol": 117.8, "changing_bonds_ang": ["Si–Si 3.14"]}]}, "starts_in_the_search": 9039, "series": ["SiH–SiH₃, with SiH₃ or OSiH₃ on the centre, in which what changes is the number of OSiH₃ groups on the centre", "SiH(OSiH₃)(SiH₃)–SiH₃ with each etchant"], "structures_ang": {"the separate cluster": ["Si -1.988 0.115 1.607", "O -0.361 0.259 1.408", "Si 0.910 0.146 0.347", "Si 0.977 -1.999 -0.621", "Si 0.717 1.803 -1.314", "H -2.421 -1.257 1.243", "H -2.692 1.095 0.742", "H -2.300 0.384 3.029", "H 2.152 0.371 1.133", "H 2.162 -2.101 -1.514", "H 1.068 -3.056 0.421", "H -0.248 -2.240 -1.430", "H 0.690 3.165 -0.717", "H -0.537 1.604 -2.089", "H 1.871 1.711 -2.247"], "the reactants' complex": ["Si -3.398 1.470 -0.071", "O -1.775 1.150 0.183", "Si -0.674 1.729 1.331", "Si 0.551 3.490 0.372", "Si 0.697 -0.045 2.039", "F 3.269 -1.782 -1.404", "O -0.755 -0.614 -1.559", "O -0.579 -2.876 -0.278", "O 1.548 0.131 -2.217", "O 2.110 -3.342 0.018", "H -3.797 0.690 -1.261", "H -4.168 1.050 1.122", "H -3.579 2.922 -0.303", "H -1.478 2.235 2.478", "H 1.340 2.978 -0.781", "H 1.487 4.053 1.381", "H -0.355 4.566 -0.109", "H 1.677 -0.396 0.983", "H 1.430 0.388 3.257", "H -0.125 -1.242 2.357", "H 2.780 -2.440 -0.784", "H 0.218 -0.298 -1.815", "H -0.697 -1.499 -1.064", "H -1.145 0.055 -0.928", "H -1.023 -2.824 0.586", "H -1.018 -3.605 -0.748", "H 1.777 0.966 -1.778", "H 2.214 -0.526 -1.906", "H 1.134 -3.190 -0.050", "H 2.335 -3.193 0.951"], "saddle 1": ["Si -1.149 0.318 2.747", "O -0.932 0.287 1.095", "Si -0.487 1.471 -0.007", "Si 0.926 0.997 -1.804", "Si 1.950 2.046 1.434", "F -1.976 1.470 -0.846", "O -0.147 -2.172 0.254", "O -2.734 -0.627 -2.426", "O -1.002 -2.381 -2.211", "O 2.085 -1.294 1.055", "H -1.524 1.686 3.168", "H 0.096 -0.107 3.424", "H -2.236 -0.640 3.052", "H -0.585 2.845 0.532", "H 0.199 0.812 -3.094", "H 1.854 2.146 -1.963", "H 1.720 -0.232 -1.554", "H 3.322 1.563 1.867", "H 2.311 3.305 0.689", "H 1.427 2.600 2.738", "H -0.276 -2.230 -2.844", "H -0.478 -2.914 0.789", "H 1.209 -1.744 0.697", "H -0.642 -1.367 0.552", "H -2.814 -0.310 -3.341", "H -2.509 0.164 -1.887", "H -0.615 -2.332 -1.275", "H -1.734 -1.595 -2.324", "H 1.932 -0.296 1.062", "H 2.809 -1.469 0.421"], "the products' complex": ["Si -0.335 3.229 -1.004", "O -0.857 1.640 -1.065", "Si -1.103 0.451 -2.172", "Si -3.002 -0.813 -1.628", "Si 2.707 0.480 -0.168", "F 0.201 -0.538 -2.079", "O 2.154 -1.349 3.002", "O -1.318 0.616 1.618", "O -0.177 -1.667 1.925", "O 0.253 -2.810 -0.331", "H -1.515 4.097 -0.799", "H 0.599 3.345 0.135", "H 0.339 3.555 -2.281", "H -1.047 1.029 -3.533", "H -4.197 0.061 -1.726", "H -2.867 -1.336 -0.247", "H -3.122 -1.940 -2.587", "H 1.503 0.594 0.681", "H 2.896 -0.927 -0.594", "H 2.557 1.349 -1.361", "H 2.304 -0.441 3.311", "H -0.493 -3.369 -0.602", "H -0.026 -2.108 1.011", "H 2.279 -1.905 3.788", "H -0.957 1.261 2.247", "H 3.896 0.920 0.604", "H -0.614 -0.749 1.787", "H 0.733 -1.527 2.364", "H 0.337 -2.138 -1.031", "H -1.129 0.989 0.734"]}, "run_times": ["search by a learned potential (OrbMol-v2) plus a model of solvation (30 atoms): 961 s on 32 vCPUs (AMD EPYC).", "convergence of saddles, with the descents to their ends, by B3LYP-D4 in C-PCM water, in PySCF, 11 runs (30 atoms): 100 to 2,574 s each on 8 vCPUs (AMD EPYC, Intel Xeon).", "relaxation of the lowest candidates by B3LYP-D4 in C-PCM water, in PySCF, 2 runs (30 atoms): 557 to 563 s each on 8 vCPUs (AMD EPYC).", "vibrations by B3LYP-D4 in C-PCM water, in PySCF, 3 runs (30 atoms): 632 to 1,048 s each on 32 vCPUs (AMD EPYC, Intel Xeon).", "def2-TZVPD single points in PySCF, in four functionals in SMD water, and in ωB97M-V also in C-PCM and a vacuum, 11 runs (2 to 30 atoms): 11 to 1,680 s each on 4 vCPUs (AMD EPYC).", "search by a learned potential (OrbMol-v2) plus a model of solvation, 3 runs (12 to 15 atoms): 94 to 392 s each on 16 vCPUs (AMD EPYC).", "relaxation of the lowest candidates by B3LYP-D4 in C-PCM water, in PySCF, 5 runs (2 to 15 atoms): 12 to 197 s each on 4 vCPUs (AMD EPYC, Intel Xeon).", "vibrations by B3LYP-D4 in C-PCM water, in PySCF (15 atoms): 179 s on 16 vCPUs (Intel Xeon).", "vibrations by B3LYP-D4 in C-PCM water, in PySCF, 4 runs (2 to 15 atoms): 7 to 311 s each on 4 vCPUs (AMD EPYC).", "search by a learned potential (OrbMol-v2) plus a model of solvation, 2 runs (2 to 5 atoms): 11 to 16 s each on 4 vCPUs (AMD EPYC)."]}